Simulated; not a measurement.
{"formula": "Cs4PbBr6", "space_group": "R-3c", "property": "a first look at the phonon spectrum and its stability", "method": {"name": "harmonic phonons in a learned potential, starting from the crystal as relaxed in r²SCAN+rVV10", "program": "the learned potential PET-MAD", "settings": {"potential": "PET-MAD"}, "run_in": "PET-MAD", "by_quantity": ["standard entropy: PET-MAD, harmonic, on a structure that the potential relaxed and DFT didn't, at 298 K", "heat capacity: PET-MAD, harmonic, at constant volume, on a structure that the potential relaxed and DFT didn't, at 298 K", "highest phonon at Γ without LO–TO splitting: PET-MAD, harmonic, on a structure that the potential relaxed and DFT didn't"], "in_general": "The potential, and not DFT, relaxes the crystal. Force constants come from moving each atom in a supercell. A potential has no electric fields or spins, so the LO–TO splitting is missing. In PET-MAD, 14 of 217 non-magnetic crystals known at room temperature have imaginary modes, and nine in ten of the stable ones' entropies lie within 8% of measured ones (CRC Handbook; Robie and Hemingway, 1995). The potential gives the forces, and no DFT is run. Our own scripts relax the crystal, and find the force constants and frequencies at the calculated wavevectors. phonopy interpolates, and the scripts sum over its modes."}, "notes": ["Harmonic phonons in the learned potential PET-MAD, which learned r²SCAN, from moving each atom in a supercell at least 19 Å across. The potential itself relaxed the crystal, to 43.44 Å³ per atom, and every value here is for that structure, which DFT didn't relax. The potential has no electric fields, so a polar insulator's LO–TO splitting is missing, and the top of its spectrum may be too low.", "Dispersion: every mode's frequency in cm⁻¹ along three lines from Γ, in the reciprocal axes of the conventional cell, up to the wave that doubles the primitive cell. A point with * is interpolated."], "structure": {"cell": {"a": 13.597, "c": 17.244}, "sites": [["Cs", "6a", 0, 0, 0.25], ["Cs", "18e", 0.3769, 0, 0.25], ["Pb", "6b", 0, 0, 0], ["Br", "36f", 0.0297, 0.1948, 0.398]], "relaxed_in": "r²SCAN+rVV10", "starting_structure": "a measured one from the Crystallography Open Database"}, "values": {"has_no_imaginary_phonon_by_a_learned_potential": true, "lowest_optical_phonon_at_Γ_(negative_if_imaginary)_by_a_learned_potential_in_cm⁻¹": 23, "highest_phonon_at_Γ_without_the_LO_shift_by_a_learned_potential_in_cm⁻¹": 126, "lowest_phonon_among_the_waves_that_double_the_cell_(negative_if_imaginary)_by_a_learned_potential_in_cm⁻¹": 19, "most_imaginary_phonon_(negative_or_0_if_there_is_none)_by_a_learned_potential_in_cm⁻¹": 0, "top_of_the_phonon_spectrum_by_a_learned_potential_in_cm⁻¹": 129, "mean_phonon_frequency_by_a_learned_potential_in_cm⁻¹": 65, "ratio_of_the_lowest_phonon_gap's_upper_edge_to_its_lower_(1_if_there_is_no_gap)_by_a_learned_potential": 1, "zero-point_energy_by_a_learned_potential_in_meV_per_atom": 12.1, "vibrational_entropy_at_298_K_by_a_learned_potential_in_J/(K·mol_of_atoms)": 56.5, "harmonic_heat_capacity_at_298_K_by_a_learned_potential_in_J/(K·mol_of_atoms)": 24.7}, "notes_on_the_results": {"notes": ["Stability: no mode is imaginary at the wavevectors that were calculated, and the interpolation finds none between them, though it can miss a weak instability to a uniform strain.", "At Γ the optical modes are at 23 (×2), 34 (×2), 37 (×2), 38, 40 (×2), 40 (×2), 42, 43, 44 (×2), 47, 47 (×2), 48 (×2), 51, 51, 52, 55, 55 (×2), 59 (×2), 60 (×2), 61, 61, 63 (×2), 66 (×2), 68 (×2), 71, 73 (×2), 75 (×2), 82 (×2), 82 (×2), 86, 87, 87, 92 (×2), 94, 99, 102, 102 (×2), 110 (×2), 110 (×2), 124 and 126 cm⁻¹. The whole spectrum's top is 129 cm⁻¹.", "On the zone's boundary, where a wave doubles the cell, the lowest mode at each point is 19 cm⁻¹ at q = (1/2, 0, 1/2), 22 cm⁻¹ at q = (0, 1/2, 1) and 27 cm⁻¹ at q = (0, 0, 3/2). The softest has 47% of its kinetic energy on Cs, 39% on Br and 14% on Pb, and moves the atoms mostly perpendicular to c. Cs moves furthest. Here q is in the reciprocal axes of the conventional cell.", "The spectrum has no gap wider than 6 cm⁻¹.", "The mean frequency is 65 cm⁻¹. By element it is 51 for Cs, 67 for Pb and 74 for Br. At 298 K the root-mean-square displacement along one axis, averaged over all directions, is 0.189 Å for Cs, 0.153 Å for Pb and 0.185 Å for Br.", "The zero-point energy is 12.1 meV per atom, and the vibrational free energy, with it, is −97 meV per atom at 298 K, −304 at 600 K and −638 at 1000 K. At 298 K the entropy is 56.5 and the heat capacity at constant volume 24.7 J/(K·mol of atoms), which is 99% of 3R. These leave out anharmonicity, thermal expansion and any part of the electrons or spins.", "Along (ζ, 0, 0), ζ = 0: 0 (×3), 23 (×2), 34 (×2), 37 (×2), 38, 40 (×2), 40 (×2), 42, 43, 44 (×2), 47, 47 (×2), 48 (×2), 51, 51, 52, 55, 55 (×2), 59 (×2), 60 (×2), 61, 61, 63 (×2), 66 (×2), 68 (×2), 71, 73 (×2), 75 (×2), 82 (×2), 82 (×2), 86, 87, 87, 92 (×2), 94, 99, 102, 102 (×2), 110 (×2), 110 (×2), 124, 126; ζ = 3/4*: 23, 23, 24, 26, 29, 31, 32, 34, 35, 36, 37, 39, 40, 40, 43, 43, 44, 45, 45, 46, 47, 48, 49, 51, 51, 52, 54, 55, 56, 56, 57, 58, 61, 62, 62, 64, 64, 64, 66, 68, 68, 69, 74, 75, 77 (×2), 79, 80, 80, 81, 82, 87, 88, 94, 94, 97, 99, 99, 106, 108, 113, 114, 119, 122, 125, 126; ζ = 3/2: 22 (×2), 23, 27, 28, 32, 33, 33, 34, 38, 39, 40, 42, 42, 42, 43, 44 (×2), 44, 45, 46, 47, 51, 52, 53 (×2), 53, 54, 54, 57, 57, 58, 59, 62 (×3), 64, 66, 67, 68, 68, 70, 73, 75, 77, 78, 79, 81, 81, 82, 82, 87, 88, 95, 95, 97, 98, 103, 103, 109, 109, 110, 119, 124, 125, 126.", "Along (ζ, ζ, 0), ζ = 0: as above; ζ = 1/3*: 18, 21, 23, 27, 28, 30, 31, 36, 36, 38, 39, 40 (×2), 41, 42, 43, 44 (×2), 45, 46, 48, 48, 49, 50, 52, 53, 53, 55, 57, 57, 58, 59, 59, 62, 62, 63, 65, 66, 67, 68, 69, 70, 73, 76, 77 (×2), 79, 81, 82, 82 (×2), 88, 89, 94, 95, 98, 98, 103, 103, 108, 108, 114, 117, 121, 126, 127; ζ = 1/2: 22 (×2), 23, 27, 28, 32, 33, 33, 34, 38, 39, 40, 42, 42, 42, 43, 44 (×2), 44, 45, 46, 47, 51, 52, 53 (×2), 53, 54, 54, 57, 57, 58, 59, 62 (×3), 64, 66, 67, 68, 68, 70, 73, 75, 77, 78, 79, 81, 81, 82, 82, 87, 88, 95, 95, 97, 98, 103, 103, 109, 109, 110, 119, 124, 125, 126.", "Along (0, 0, ζ), ζ = 0: as above; ζ = 3/4*: 16 (×2), 27 (×2), 30, 31, 33, 33 (×2), 36 (×2), 36, 38 (×2), 43, 43 (×2), 45, 47 (×2), 50 (×2), 50, 50, 51 (×2), 52, 52, 54 (×2), 57, 61, 61 (×2), 61, 63 (×2), 65, 66 (×2), 67 (×2), 74 (×2), 78 (×2), 80 (×2), 81 (×2), 81, 86, 90, 93 (×2), 98, 99 (×2), 107, 108 (×2), 109, 120 (×2), 126, 127; ζ = 3/2: 27 (×4), 31 (×2), 33 (×4), 34 (×2), 43 (×4), 45 (×2), 45 (×4), 52 (×2), 54 (×4), 57 (×2), 60 (×2), 61 (×4), 67 (×4), 68 (×2), 74 (×4), 81 (×4), 82 (×2), 91 (×2), 97 (×4), 115 (×2), 116 (×4), 124 (×2)."]}, "run_times": {"this_calculation": ["The learned potential PET-MAD, relaxation, and finite-displacement phonons in a supercell (176 atoms, 132 displacements): 77 s on 4 vCPUs (AMD EPYC).", "phonopy, phonon spectrum and thermal properties from given force constants (22 atoms): 2 s on 4 vCPUs (AMD EPYC).", "phonopy, phonon dispersion from given force constants (22 atoms): 2 s on 4 vCPUs (AMD EPYC).", "Together these used 5.4 vCPU-minutes."]}}